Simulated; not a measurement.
{"formula": "CaTe", "space_group": "Fm-3m", "property": "relaxed structure and ground state", "method": {"name": "rev-vdW-DF2", "program": "VASP 6.6.1", "in_general": "The crystal is relaxed with density functional theory in VASP, a plane-wave PAW code, using rev-vdW-DF2, a nonlocal van der Waals functional, with spin. DFT starts from a learned potential's guess (PET-MAD or PET-OMat) where that lies near the starting structure, and from the starting structure too where the guess goes far. A few collinear magnetic orders are tried wherever a moment survives, and the relaxation keeps the starting symmetry unless such an order lowers it. All this is at 0 K, for perfectly ordered crystals, without zero-point energy, spin–orbit coupling or a Hubbard U. VASP gives the energies, forces and stresses, and our own optimiser moves the atoms and the cell, with the stress corrected for the finite cutoff.", "caveats": ["Spin–orbit coupling, which is left out, may narrow this gap. In our tests on 257 tellurides, pooled over methods from PBE and r²SCAN to hybrids and G₀W₀, it took 0.2 eV off the gap in the median, and up to 0.6."]}, "values": {"volume_Å3_per_atom": 31.83, "density_g_per_cm3": 4.37, "formation_energy_eV_per_atom": -1.709, "band_gap_eV": 1.47, "least_direct_gap_eV": 2.57, "magnetic_order": "none"}, "structure": {"cell": {"a": 6.339}, "sites": [["Ca", "4a", 0, 0, 0], ["Te", "4b", 0.5, 0.5, 0.5]], "relaxed_in": "rev-vdW-DF2", "starting_structure": "a measured one from the Crystallography Open Database", "before_relaxation": {"space_group": "Fm-3m", "cell": {"a": 6.345}, "sites": [["Ca", "4a", 0, 0, 0], ["Te", "4b", 0.5, 0.5, 0.5]]}}, "measured": ["Measured at an unlisted temperature: a = 6.345 Å (Wyckoff, Crystal Structures, volume 1, 1963; COD 9008608). The relaxed volume is 0.3% smaller."], "notes_on_the_results": {"notes": ["Relaxed CaTe: space group Fm-3m, 2 atoms in the primitive cell, 31.83 Å³ per atom, 4.37 g/cm³", "Neighbours: Ca has 6 Te at 3.17 Å [CaTe₆ octahedron]. Te has 6 Ca at 3.17 Å.", "Formation energy: −1.709 eV per atom, from fcc Ca (space group Fm-3m) and trigonal Te (space group P3_121).", "Magnetism: no moments survive from a start with parallel spins.", "Band gap (rev-vdW-DF2): 1.47 eV, indirect, from Γ to X. The least direct gap is 2.57 eV, at X. Spin–orbit coupling, which is left out, may narrow this gap. In our tests on 257 tellurides, pooled over methods from PBE and r²SCAN to hybrids and G₀W₀, it took 0.2 eV off the gap in the median, and up to 0.6."]}, "run_times": {"this_calculation": ["VASP, rev-vdW-DF2 single point, 2 runs (2 atoms): 14 s (4×4×4 k-mesh, spin-polarised, light settings) and 17 s (7×7×7 k-mesh) on 16 vCPUs (AMD EPYC).", "The learned potential PET-OMat, finite-difference Hessian to precondition DFT's relaxation (2 atoms): 9 s on 4 vCPUs (AMD EPYC).", "VASP, rev-vdW-DF2 relaxation (2 atoms, 4×4×4 k-mesh, 3 steps): 28 s on 16 vCPUs (AMD EPYC).", "VASP, rev-vdW-DF2 single point with band energies (2 atoms, 5×5×5 k-mesh, bands at 91 k-points): 45 s on 16 vCPUs (AMD EPYC).", "Together these used 28 vCPU-minutes."]}}